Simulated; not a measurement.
{"formula": "C12H24MgO2", "space_group": "P-1", "property": "refractive index and optical absorption", "method": {"name": "r²SCAN+rVV10 by independent particles, moved to HSE06's gap, without excitons, local fields, phonons or spin–orbit coupling", "program": "dft", "known_error": "In our tests on 54 crystals with direct gaps over 1.2 eV, it missed the refractive index measured below the gap by 3% on average, while Abbe numbers were about a quarter too high, and absorption near the edge was often only half the measured."}, "notes": ["Local fields would lower the index and the absorption most for light polarised perpendicular to its chains.", "Coordinates of k are in the reciprocal axes of the conventional cell.", "The remaining notes are on the crystal's structure and ground state.", "The gap in r²SCAN+rVV10 is typically 20 to 30% too narrow, by our tests."], "caution": "The crystal's structure or ground state is in some doubt; see the notes after the results.", "structure": {"cell": {"a": 7.225, "b": 7.734, "c": 11.6, "alpha": 86.19, "beta": 81.33, "gamma": 70.58}, "sites": [["Mg", "2i", 0.2162, 0.1607, 0.2326], ["H", "2i", 0.052, 0.571, 0.1449], ["H", "2i", -0.076, 0.9592, 0.3618], ["H", "2i", 0.0675, 0.3548, 0.6235], ["H", "2i", 0.0623, 0.9235, 0.0776], ["H", "2i", 0.1451, 0.2264, 0.8133], ["H", "2i", 0.137, 0.6109, 0.569], ["H", "2i", 0.136, 0.7007, 0.9055], ["H", "2i", 0.1895, 0.5609, 0.3261], ["H", "2i", 0.1811, 0.1942, 0.4641], ["H", "2i", 0.1737, 0.3251, 0.0128], ["H", "2i", 0.2825, 0.7506, 0.5903], ["H", "2i", 0.2661, 0.8257, 0.8092], ["H", "2i", 0.1581, 0.8535, 0.4112], ["H", "2i", 0.282, 0.7369, 0.0934], ["H", "2i", 0.3619, 0.2895, 0.4062], ["H", "2i", 0.312, -0.0024, 0.9578], ["H", "2i", 0.3921, 0.4189, 0.8553], ["H", "2i", 0.3497, 0.3541, 0.6696], ["H", "2i", 0.3975, 0.3182, 0.0541], ["H", "2i", 0.3883, 1.029, 0.6233], ["H", "2i", 0.4704, 0.1106, 0.8866], ["H", "2i", 0.5268, 0.4576, 0.6101], ["H", "2i", 0.4303, 0.8762, 0.4336], ["H", "2i", 0.537, 0.5577, 0.7982], ["C", "2i", 0.0118, 0.6999, 0.1906], ["C", "2i", 0.052, 0.6728, 0.3174], ["C", "2i", 0.0703, 0.8555, 0.3423], ["C", "2i", 0.1371, 0.8173, 0.1377], ["C", "2i", 0.2239, 0.6425, 0.6286], ["C", "2i", 0.222, 0.7021, 0.8199], ["C", "2i", 0.3144, 0.1696, 0.3986], ["C", "2i", 0.3005, 0.2341, 0.0534], ["C", "2i", 0.4007, 0.5289, 0.7931], ["C", "2i", 0.3881, 0.479, 0.6686], ["C", "2i", 0.4127, 0.07, 0.9746], ["C", "2i", 0.4736, -0.0013, 0.4383], ["O", "2i", 0.0932, 0.7092, 0.7345], ["O", "2i", 0.1719, 0.9066, 0.235]], "relaxed_in": "r²SCAN+rVV10", "starting_structure": "a measured one from the Crystallography Open Database"}, "values": {"refractive_index_at_long_wavelengths": 1.62, "electronic_permittivity": 2.64, "refractive_index_at_589_nm": 1.64, "refractive_index_at_589_nm_by_polarisation": {"at 34° from b": 1.63, "at 53° from a": 1.63, "nearly perpendicular to the ab plane": 1.67}, "birefringence_at_long_wavelengths": 0.037, "birefringence_at_589_nm": 0.041, "abbe_number": 48, "onset_of_direct_absorption_at_1_per_μm_eV": 4.73, "onset_above_band_gap_eV": 0.05, "onset_of_direct_absorption_at_10_per_μm_eV": 6.21, "direct_absorption_at_589_nm_per_μm": 0, "efficiency_of_an_ideal_solar_cell_0.5_μm_thick_by_direct_absorption_percent": 0.0}, "ground_state": {"method": "r²SCAN+rVV10", "program": "dft", "energy_above_hull_meV_per_atom": 224, "magnetic_order": "none"}, "notes_on_the_results": {"notes": ["Every transition is moved up by 0.93 eV, which makes the least direct gap 4.73 eV, as in HSE06. The band gap in HSE06 is 4.67 eV, and without phonons nothing is absorbed between the two.", "The transition across r²SCAN+rVV10's least direct gap, at a point near k = (0.03, −0.17, 0.18), is weak: its Kane energy 2|p|²/m is 0.15 eV, as a mean over polarisations. No transition at that point up to 3.0 eV higher has a mean Kane energy of 1 eV.", "Some polarisation reaches 1 per μm at 4.73 eV, and at 5.18 eV all of them do, a spread of 0.45 eV. The first polarisation lies at 26° from c and the last at 14° from a, 89° apart.", "Up to 12 eV, the mean ε₂, smoothed, has peaks of 0.59 at 6.6 eV and 2.7 at 10.9 eV.", "The onsets share the error of HSE06's gap. In our tests on crystals other than halides to which it gave 4 to 6 eV, HSE06 missed 14 measured band gaps by 0.4 eV on average, nearly always too narrow, and 28 edges of absorption by as much, either way.", "The remaining notes are on the crystal's structure and ground state.", "The crystal's relaxation moved far from the starting structure.", "Its volume ends 8% smaller than in the measured structure from which it began. The calculation leaves out thermal and zero-point expansion."]}, "run_times": {"this_property": ["HSE06 single point with band energies (78 atoms, 12 k-points, bands at 8 k-points): 62 s on 32 vCPUs (AMD EPYC).", "r²SCAN+rVV10 single point with independent-particle optics, 2 runs (78 atoms, 32 k-points): 32 s (1 k-point for the optics, 109 empty bands) and 12 min (164 empty bands) on 16 vCPUs (AMD EPYC).", "Together these used 3.8 vCPU-hours."]}}